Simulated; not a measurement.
{"formula": "Cu4ZnFeGe2S8", "space_group": "Amm2", "property": "surface energy and band edges", "of": {"face": "(0 1 0)", "termination": "half a plane of Cu4S4, with ZnFeGe2S4 at 1.87 Å beneath it as cut"}, "method": {"name": "r²SCAN on a slab", "program": "dft"}, "notes": ["The cut leaves half of one plane on each side, and a face that ends in a whole plane can have very different values.", "The cut breaks 5.1 Cu–S (2.28 Å), 2.5 Ge–S (2.26 Å) and 2.5 Zn–S (2.35 Å) bonds per nm², for the two new faces together.", "The slab is bare and stoichiometric. A learned potential (PET-OMat) chose its cut and starting positions, from which r²SCAN relaxed it, with its middle held.", "The remaining notes are on the crystal's structure and ground state.", "r²SCAN can choose the wrong magnetic order, or give one to a crystal that really has none."], "caution": "Some of these results are doubtful; see the notes after them.", "values": {"surface_energy_J_per_m2": null, "ionisation_energy_eV": null, "electron_affinity_eV": null}, "structure": {"cell": {"a": 7.487, "b": 7.488, "c": 10.534}, "sites": [["Cu", "8f", 0.2512, 0.2492, 0], ["Zn", "2a", 0, 0, 0.2499], ["Fe", "2b", 0.5, 0, 0.7504], ["Ge", "2a", 0, 0, 0.7513], ["Ge", "2b", 0.5, 0, 0.2488], ["S", "4c", 0.2459, 0, 0.8761], ["S", "4c", 0.258, 0, 0.3769], ["S", "4d", 0, 0.2422, 0.6224], ["S", "4e", 0.5, 0.2457, 0.1248]], "relaxed_in": "r²SCAN", "starting_structure": "a calculated one from the Materials Project", "slab": {"atoms": 160, "thickness_A": 18.7, "surface_cell": {"a": 12.92, "b": 12.92, "gamma": 70.8}}}, "ground_state": {"method": "r²SCAN", "program": "dft", "energy_above_hull_meV_per_atom": 2, "magnetic_order": "antiferromagnetic"}, "notes_on_the_results": {"notes": ["The slab, or the cell that it's set against, may not have kept the crystal's state of spins and orbitals, since the slab has under a quarter of that cell's gap. So its figures are unreliable, and none is given as a value.", "The remaining notes are on the crystal's structure and ground state.", "Without a U, the gap in r²SCAN of a compound with moments on an open d shell can be several times too narrow."], "on_the_method": {"known_error": "None applies, since it gives no value."}}, "run_times": {"this_property": ["The learned potential PET-OMat, first guess at the structure, which DFT may not use (32 atoms): 15 s on 4 vCPUs (AMD EPYC).", "The learned potential PET-OMat, screening and relaxations of candidate slabs, 5 runs: from 58 s (at most 96 atoms, 1 face) to 5.9 min (at most 177 atoms, 6 faces) on 16 vCPUs (AMD EPYC), summing to 12 min.", "r²SCAN single point, 21 runs (spin-polarised): from 51 s (32 atoms, 54 k-points) to 15 min (96 atoms, 45 k-points, cell with vacuum) on 16 vCPUs, summing to 1.8 h.", "r²SCAN single point, 2 runs (160 atoms, spin-polarised, cell with vacuum): 16 min (25 k-points) and 20 min (24 k-points) on 32 vCPUs (Intel Xeon).", "r²SCAN relaxation in a fixed cell, 5 runs (spin-polarised, cell with vacuum): from 2.5 min (64 atoms, 8 k-points, 6 steps) to 6.6 min (96 atoms, 8 k-points, 6 steps) on 16 vCPUs (AMD EPYC), summing to 18 min.", "r²SCAN relaxation in a fixed cell, 2 runs (160 atoms, spin-polarised, cell with vacuum): 6.6 min (6 k-points, 6 steps) and 7.5 min (9 k-points, 5 steps) on 32 vCPUs (AMD EPYC).", "r²SCAN single point with band energies, 4 runs (spin-polarised): from 24 s (32 atoms, 18 k-points, bands at 1 k-point) to 18 min (160 atoms, 6 k-points, bands at 14 k-points, cell with vacuum) on 16 vCPUs (AMD EPYC), summing to 29 min.", "r²SCAN single point with band energies (160 atoms, 25 k-points, bands at 10 k-points, spin-polarised, cell with vacuum): 18 min on 32 vCPUs (Intel Xeon).", "HSE06 single point with band energies (32 atoms, 18 k-points, bands at 5 k-points, spin-polarised): 2.0 min on 32 vCPUs (AMD EPYC).", "HSE06 single point, 2 runs (spin-polarised, cell with vacuum): 14 min (64 atoms, 6 k-points) and 22 min (96 atoms, 4 k-points) on 16 vCPUs (AMD EPYC).", "HSE06 single point, out of memory (96 atoms, 4 k-points, spin-polarised, cell with vacuum): 15 s on 16 vCPUs (AMD EPYC).", "Together these used 91 vCPU-hours.", "These runs were for 5 cuts of its faces together."]}}